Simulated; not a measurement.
{"formula": "Ag2Te", "space_group": "P2_1/c", "property": "Bader charges", "method": {"name": "r²SCAN, with Bader's analysis of the density", "program": "our DFT code", "known_error": "In our tests on over 100 crystals, our DFT code's and VASP's mean charges of an element differed by 0.01 e in the median, and by about 0.3 e at most, in perchlorates, where our DFT code's match a calculation with all the electrons."}, "notes": ["Sites are numbered by element in the order of the structure's list, and are given only where an element's atoms differ by 0.05 e or more.", "A Bader charge is not an oxidation state: in a salt it's usually smaller, and in an alloy it also counts how the atoms share the space.", "Our own script averages the atoms' charges, and gives any maximum of the density on a bond between two like atoms of a non-metal or metalloid to those atoms.", "Electrons between the atoms, as in an electride, count as an atom's unless the density has a maximum there.", "The values leave out spin–orbit coupling.", "The remaining notes are on the crystal's structure and ground state.", "A real form can lie above another if it is made at high pressure or temperature. DFT can also misrank two forms, as r²SCAN puts rutile above anatase, and hcp Co above bcc.", "r²SCAN puts Cu's and Ag's filled d levels too high, so such a compound's gap is typically 0.6 to 1.1 eV too narrow, and can close."], "caution": "The crystal's structure or ground state is in some doubt; see the notes after the results.", "values": {"mean_charges_e": {"Ag": 0.17, "Te": -0.34}, "charges_of_unlike_sites_e": {"Ag1": 0.15, "Ag2": 0.2}, "mean_basin_volumes_Å3": {"Ag": 19.5, "Te": 30.2}}, "structure": {"cell": {"a": 8.004, "b": 4.498, "c": 9.054, "beta": 121.93}, "sites": [["Ag", "4e", 0.0322, 0.1174, 0.1589], ["Ag", "4e", 0.3349, 0.645, 0.3471], ["Te", "4e", 0.2724, 0.1468, 0.5316]], "relaxed_in": "r²SCAN", "starting_structure": "a measured one from the Crystallography Open Database"}, "ground_state": {"method": "r²SCAN", "program": "our DFT code", "energy_above_hull_meV_per_atom": 9, "magnetic_order": "none"}, "notes_on_the_results": {"notes": ["The remaining notes are on the crystal's structure and ground state.", "The crystal lies 9 meV per atom above another structure of this formula, one from our own calculations in space group P2_1/c too but with its atoms arranged differently."]}, "run_times": {"this_property": ["Our DFT code, r²SCAN single point with Bader charges (12 atoms, 324 k-points): 23 s on 16 vCPUs (AMD EPYC)."]}}